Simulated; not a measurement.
{"formula": "NdVO4", "space_group": "I4_1/amd", "property": "the electronic and static permittivities, Born charges and optical vibrations at Γ", "method": {"name": "a repeat of the dielectric response, starting from the crystal as relaxed in r²SCAN", "program": "VASP 6.6.1", "run_in": "r²SCAN", "the_first_calculation_was_run_in": "r²SCAN", "as_run": ["VASP calculated the response to a field from finite fields, and the vibrations at Γ from displacements in r²SCAN, for the crystal as our DFT code relaxed it."], "by_quantity": ["birefringence: r²SCAN, of the electrons alone, at long wavelengths; in size", "refractive index: r²SCAN, of the electrons alone, at long wavelengths"], "the_first_calculation_in_general": "Perturbation theory gives the electronic permittivity and, except in most magnets, the Born charges. Where it can't take the ground state's functional, another stands in. Harmonic vibrations give the ions' part. Against measurements, r²SCAN's electronic permittivity was typically 5% off (HSE06's 2%), at worst 31% high or 66% low, and the top frequency 3%. Across 120 crystals, r²SCAN's static permittivity was typically 4% off below 20, and 21% above. Our DFT code gives the electrons' response and force constants. A repeat uses VASP. Our own scripts take slopes where runs give only forces or Berry phases, impose symmetry and sum rules, find the modes, and apply Gonze and Lee's formulas.", "caveats": ["VASP's response to a field is on a fixed k-mesh, and unlike our DFT code's has no test of its own error.", "Our PAW files hold the 4f electrons of Nd in the core, as those of a trivalent ion, so its 4f moments and levels are left out unless a method treats that shell by name."]}, "notes": ["VASP calculated the response to a field from finite fields, and the vibrations at Γ from displacements in r²SCAN, for the crystal as our DFT code relaxed it.", "VASP's response to a field is on a fixed k-mesh, and unlike our DFT code's has no test of its own error. We set its finite fields up to 2.5 times as strong as those from which VASP warns of tunnelling.", "The f projector that our DFT code uses for Nd was set by agreement with VASP, so the two codes aren't wholly independent here."], "structure": {"origin_choice": 2, "cell": {"a": 7.362, "c": 6.437}, "sites": [["Nd", "4a", 0, 0.75, 0.125], ["V", "4b", 0, 0.25, 0.375], ["O", "16h", 0, 0.0708, 0.2062]], "relaxed_in": "r²SCAN", "starting_structure": "a measured one from the Crystallography Open Database"}, "values": {"electronic_permittivity": 3.91, "static_permittivity": 10.7, "refractive_index": 1.978, "birefringence": 0.202, "lowest_optical_vibration_at_Γ_in_cm⁻¹": 84, "highest_vibration_at_Γ_without_the_longitudinal_shift_in_cm⁻¹": 898, "highest_vibration_at_Γ_with_the_longitudinal_shift_in_cm⁻¹": 956}, "notes_on_the_results": {"notes": ["Electronic permittivity ε∞, with the ions held: 3.64 in the plane of a and b and 4.45 along c, with a mean of 3.91. Well below the gap and above the vibrations, the mean gives a refractive index of 1.978, and the birefringence is 0.202, with the higher index for a field along c.", "Born charges in e, as means over directions: Nd +4.49 (principal values +4.20, +4.20 and +5.06), V +3.79 (principal values +3.31, +3.31 and +4.77), O −2.07 (principal values −3.93, −1.52 and −0.77).", "Static permittivity, with the ions free and the cell held: 9.31 in the plane of a and b and 13.4 along c, with a mean of 10.7. Of the 6.77 that the ions add to the mean, 2.46 comes from the vibration at 168 cm⁻¹ (kinetic energy 37% O, 37% Nd and 26% V), 2.44 from that at 226 cm⁻¹ (45% O, 42% Nd and 12% V) and 0.86 from that at 788 cm⁻¹ (67% O and 33% V). The polar vibrations' mean frequency, weighted by what each adds and taken over inverse squares, is 217 cm⁻¹.", "Optical vibrations at Γ, without the longitudinal shift, run from 84 to 898 cm⁻¹, and number 33. The lowest one's kinetic energy is 100% O, and the highest one's 100% O. With the field that a long polar wave brings, the highest frequency in any direction is 956 cm⁻¹, and that vibration's kinetic energy is 66% O and 34% V."]}, "run_times": {"this_calculation": ["VASP, r²SCAN finite-field permittivity and Born charges with their ground state (12 atoms, 4×4×4 k-mesh): 39 min on 16 vCPUs (AMD EPYC).", "VASP, r²SCAN forces in one displaced cell for Γ phonons, 8 runs (12 atoms, 45 k-points): 66 s to 3.4 min each on 16 vCPUs (AMD EPYC), summing to 15 min.", "Together these used 15 vCPU-hours."]}}